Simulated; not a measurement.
{"formula": "SrCaSe2", "space_group": "P4/nmm", "property": "point defect", "of": {"defect": "interstitial Sr"}, "method": {"name": "HSE06 supercell at one k-point, with the atoms held where r²SCAN+rVV10 left them after a search in PBEsol, and corrected for its size", "program": "VASP 6.6.1, with our DFT code for the band gap and the permittivities, and pydefect 0.10.1 for the correction"}, "notes": ["Charges from +2 to 0 were calculated, in a supercell of 48 atoms whose images lie 9.6 Å apart. There, at one mean-value k-point, away from Γ, VASP relaxed seven defect structures with PBEsol, and then, with r²SCAN+rVV10, the best at each charge that the defect held. A relaxation stops, often at its first step in the second functional, once it is predicted to gain under 4 meV more in the first or 8 meV in the second, and that gain is counted. One that runs out of steps may have up to 50 meV left. The size correction (after Kumagai and Oba) uses a static permittivity of 10.7 to 11.3 by axis.", "Only its likeliest places were calculated, so a lower one may have been missed. Only the nearest neighbours are listed, so longer bonds may be left out.", "The remaining notes are on the crystal's structure and ground state.", "The gap in r²SCAN+rVV10 is typically 20 to 30% too narrow, by our tests."], "caution": "Some of these results are doubtful; see the notes after them.", "structure": {"origin_choice": 2, "cell": {"a": 4.31, "c": 12.135}, "sites": [["Sr", "2c", 0.25, 0.25, 0.1284], ["Ca", "2c", 0.25, 0.25, 0.6216], ["Se", "2c", 0.25, 0.25, 0.3809], ["Se", "2c", 0.25, 0.25, 0.8688]], "relaxed_in": "r²SCAN+rVV10", "starting_structure": "a calculated one from the Open Quantum Materials Database"}, "values": {"host_band_gap_eV": 2.99, "stable_charges": [2, 1, 0], "further_charges_may_be_stable": true, "transition_levels": [{"charges": "+2/+1", "above_valence_band_eV": null, "below_conduction_band_eV": null}, {"charges": "+1/0", "above_valence_band_eV": null, "below_conduction_band_eV": null}]}, "ground_state": {"method": "r²SCAN+rVV10", "program": "our DFT code", "energy_above_hull_meV_per_atom": 20, "magnetic_order": "none"}, "notes_on_the_results": {"notes": ["VASP then ran HSE06 on three of the defect's structures and on the perfect cell, with the atoms held. Those are the states that were stable in r²SCAN or might become so, and the hybrid hasn't tested any other charge. The valence-band top is the perfect cell's highest level, moved by r²SCAN's step from its k-point to the true top, and the gap of 3.0 eV is HSE06's by our DFT code.", "A carrier is widely spread in the hybrid. In so small a cell its exchange with itself and the size correction then make its level too deep, so that isn't settled.", "As the Fermi level rises through the gap, the defect's charge goes from +2 to +1, then 0. (+2/+1) isn't settled, and came out 2.83 eV above the valence-band top and 0.16 eV below the conduction-band bottom. (+1/0) isn't settled: at a charge of 0, a further electron may well be held like the one before it, but this method can't show by how much. It isn't known whether the defect can turn negative.", "Counting from the valence-band top, the study from r²SCAN+rVV10's energies, in the same gap, has (+2/+1) at 2.87 eV; (+1/0) not settled.", "At a charge of +2, it has 4 Se at 2.77 Å and 4 Ca at 3.13 Å. At a charge of +1, with one unpaired electron and 37% of the atoms' spin on one Sr and two Ca, it has 4 Se at 2.79 Å and 4 Ca at 3.10 Å.", "At a charge of +1 a carrier has a wide orbital, which in so small a cell gains up to 0.10 eV too much by exchange with itself, so it may be bound that much less.", "These further numbers aren't settled. By HSE06's own states, at +2, +1 and 0, (+1/0) lies 0.19 eV inside the conduction band. The energy of so spread an electron depends on the cell. At its one k-point, the perfect crystal's lowest empty level lies 0.54 eV above the conduction-band bottom, and the electron gains up to 0.10 eV by exchange with itself.", "HSE06 often makes so wide a gap too narrow, by a few tenths of an eV or, in the widest, by over 2 eV, so levels may lie further from one edge or both than is given, and one just inside the true gap may be missed.", "The remaining notes are on the crystal's structure and ground state.", "Another structure of this formula, one from Alexandria in space group R-3m, lies 10 meV per atom below the crystal."], "on_the_method": {"known_error": "This sort of defect wasn't checked systematically, but donors' levels deeper than 0.1 eV were 0.3 eV from measured ones on average, and anion vacancies' 0.5 eV."}}, "run_times": {"this_property": ["Our DFT code, r²SCAN single point, 2 runs (8 atoms): 6 s (50 k-points) and 8 s (243 k-points) on 4 vCPUs (AMD EPYC).", "Our DFT code, r²SCAN single point with band energies, 4 runs (8 atoms): from 6 s (50 k-points, bands at 5 k-points) to 13 s (50 k-points, bands at 40 k-points) on 4 vCPUs (AMD EPYC), summing to 35 s.", "Our DFT code, HSE06 single point with band energies (8 atoms, 50 k-points, bands at 2 k-points): 43 s on 16 vCPUs (AMD EPYC).", "Our DFT code, r²SCAN DFPT Γ-point phonons, permittivity and Born charges with their ground state (8 atoms, 100 k-points, further k-points of its own for the field's response): 31 s on 16 vCPUs (AMD EPYC).", "pydefect, finite-size charge corrections, 8 runs: 2 to 3 s each on 4 vCPUs (AMD EPYC), summing to 19 s.", "Its runs, timed or not, include those on the perfect crystal, and the semilocal search for the defect's structures."]}}